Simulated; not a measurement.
{"title": "On fluorinated α-Al₂O₃(0001), with 15.3 F per nm², SnCl₄ hands one Cl to one Al atom, and leaves with one of the surface's halogen atoms", "sort": "barrier of a ligand exchange", "process": "A model of a step in thermal atomic layer etching. Materials and reagents are varied systematically, so this pair needn't be a known or workable etch.", "equation": "F* + SnCl₄ → Cl* + SnFCl₃", "notation": "A star marks what is bound to the surface. Each gas is the one written molecule, though some would condense or form dimers, as those of Al and Ga do strongly.", "surface": "fluorinated α-Al₂O₃(0001), with 15.3 F per nm². The reacting atom is one of the top Al atoms, chosen for its bonds to F. It starts with 3 O and 3 F as neighbours, of which no F is terminal. Only paths that hand the ligand to that atom were searched.", "series": [{"series": "On fluorides and fluorinated surfaces, SnCl₄ hands one Cl to a metal atom, and leaves with one of the surface's halogen atoms", "what_changes": "the surface", "here": "fluorinated α-Al₂O₃(0001), with 15.3 F per nm²"}, {"series": "On surfaces of Al₂O₃ that end in a halide, SnCl₄ hands one Cl to a metal atom, and leaves with one of the surface's halogen atoms", "what_changes": "the face or the site", "here": "fluorinated α-Al₂O₃(0001), with 15.3 F per nm²"}, {"series": "On fluorinated α-Al₂O₃(0001), with 15.3 F per nm², a reagent hands one Cl to one Al atom, and leaves with one of the surface's halogen atoms", "what_changes": "the reagent", "here": "SnCl₄"}, {"series": "On fluorinated α-Al₂O₃(0001), with 15.3 F per nm², MCl₄ hands one Cl to one Al atom, and leaves with one of the surface's halogen atoms", "what_changes": "the central atom M", "here": "Sn"}], "method": {"slab": "The slab was cut from the bulk crystal, with 4 Al–O₃–Al layers, of which the lowest is held. Each outer Al and its three O were replaced by three F. Its back has the same ending, which is held too. For this record DFT relaxed all but the 28 held atoms of the slab's 126 (Al₄₂O₄₂F₄₂), in a periodic cell of 12.58 by 12.58 Å at 120° (1.37 nm²) that is 25 Å high.", "dft": "Plane-wave PAW DFT, with a cutoff of 570 eV (around which the plane waves fade out), the Γ point alone, Gaussian smearing of 0.02 eV and a dipole correction. Each gas is one molecule in a box, at the same cutoff. Structures were converged on r²SCAN+rVV10's own forces, to 0.03 eV/Å unless a doubt says otherwise, by our optimiser, in which a learned potential only chooses the next point. Each energy is then a single point with a search for lower electronic states, magnetic ones included. The values in HSE06-D3(BJ), rev-vdW-DF2, RPBE and ωB97M-V are such single points on r²SCAN+rVV10's structures, and not those methods' own minima or saddles. RPBE has no dispersion term, so can put a state that dispersion binds, as it does a large adsorbed molecule, far too high.", "search": "Paths were searched with the potential PET-MAD (PET-MAD-S 1.6, learned from r²SCAN without spin), with D3(BJ) added. From 64 choices of reacting atoms it relaxed 194 poses with the bonds half made, tried to climb from 23 of them to saddles, and drove the bonds from 20 other starts, and found 22 paths, repeats included. The choices were of these sorts: Sn goes to a bridging F of the same Al atom; Sn goes to a bridging F that isn't bonded to that Al atom. 3 of the lowest paths were then tried in DFT. The record gives one that runs downhill from the gas if there is one, and otherwise the lowest, preferring those without side reactions. Each saddle has a negative curvature in DFT, and was followed down on both sides. A lower path, or another reaction altogether, may exist. Any barrier between the gas and the path's start wasn't searched for in DFT. Where a path's products lie above its saddle, it was ranked mostly by their energy in the potential. The potential also searched for deeper bound states, from about 30 starts in which the ligand had already passed. In r²SCAN+rVV10, none had a rise to the products over 0.1 eV above the path's largest.", "zero_point_terms": "They are harmonic, from the vibrations of 13 atoms at and around the reacting bonds, with all the others held.", "warnings": "The optimiser's points go through the program's interface for dynamics, which can warn of a trajectory's energy whenever the search jumps to an unrelated structure. A real change of electronic state at a given structure shows against its single point, and is then listed as a doubt."}, "known_errors": ["This sort missed our check against the temperatures at which chlorosilanes begin to exchange Cl for F on fluoride powders, which tests only an order. Over 14 cases, the path's highest point over the free reagent in r²SCAN+rVV10 put 16 of 22 like pairs (73%) in the measured order, where the mark was 75% and chance gives 50%. No other reagent or sort of surface was tested. Si(CH₃)₄, which doesn't react, lay above SiCl₄ on 5 of the 5 fluorides that have both values, where the mark was 5 of 6. No single step's measured barrier was found.", "A search with twice the effort and another seed led DFT to a highest saddle or a product over 0.1 eV lower in 8 of 28 repeated cases (by up to 1.19 eV), and to another sort of outcome in 3. On bare oxides alone, it found a lower one in 4 of 7. A finer k-mesh changed 14 cases' energies by 0.003 eV on average (0.4% of their mean size), and by at most 0.01.", "Molecules and crystals passed our check of the changes between like cases, against measured or tabulated enthalpies, which include the vibrations that these energies lack. r²SCAN+rVV10's mean errors, with their shares of the enthalpies' mean size, were 0.17 eV (5%) for 19 sublimations of halides, 0.10 eV (9%) for 13 gaseous dimers and adducts, 0.31 eV (33%) for 9 gas reactions that each exchange two to four F for Cl (half of it from InF₃ alone) and 0.33 eV (35%) for 4 reactions that form gaseous acetylacetonates. In the first two groups its values mostly lie above the enthalpies. On r²SCAN+rVV10's structures the four shares were 4, 8, 50 and 52% in HSE06-D3(BJ); 11, 10, 39 and 46% in rev-vdW-DF2; 43, 42, 41 and 53% in RPBE; 4, 5, 35 and 24% in ωB97M-V.", "Energies are electronic ones, extrapolated to no smearing, with no zero-point, thermal or entropy terms and no spin–orbit coupling. They hold for this slab and coverage, and the slab's size wasn't varied for this case."], "doubts": ["Its metal atoms are sixfold, under a closed layer of bridging F, so it's probably far less reactive than a rough fluorinated surface.", "Some of these results are doubtful; see the notes after them."], "reacting_bonds": {"site_and_mechanism": "Sn goes to a bridging F of the same Al atom", "bonds_to_form": ["Cl131–Al104", "Sn127–F113"], "bonds_to_break": ["Sn127–Cl131"], "bonds_free_to_break_or_stay": ["F113–Al104"]}, "outcome": "Two saddles were found on the path. The step's largest rise is from the path's start to the products apart.", "values": [{"quantity": "barrier", "definition": "The energy of saddle 1 less that of the path's start. It's the path's largest rise from a minimum to a later saddle.", "eV": {"r²SCAN+rVV10": 2.69, "HSE06-D3(BJ)": 2.8, "rev-vdW-DF2": 2.46, "RPBE": 2.2, "ωB97M-V": 2.69}, "agreement": "The slab's 4 methods with dispersion span 0.34 eV, or 13% of r²SCAN+rVV10's value.", "zero_point_term_to_add_eV": {"r²SCAN+rVV10": -0.01}}, {"quantity": "saddle's energy from the gas", "definition": "The energy of saddle 1 less that of the reactants apart. It's negative where the saddle lies below the gas's level.", "eV": {"r²SCAN+rVV10": 2.33, "HSE06-D3(BJ)": 2.29, "rev-vdW-DF2": 2.15, "RPBE": 2.4, "ωB97M-V": 2.3}, "agreement": "The slab's 4 methods with dispersion agree on the sign, and span 0.18 eV, or 8% of r²SCAN+rVV10's value. RPBE, without dispersion, has the same sign as r²SCAN+rVV10.", "zero_point_term_to_add_eV": {"r²SCAN+rVV10": 0.0}}, {"quantity": "reverse barrier", "definition": "The energy of saddle 1 less that of intermediate 2. It's the largest such rise on the way back from the path's end.", "eV": {"r²SCAN+rVV10": 0.24, "HSE06-D3(BJ)": 0.22, "rev-vdW-DF2": 0.23, "RPBE": 0.39, "ωB97M-V": 0.24}, "agreement": "The slab's 4 methods with dispersion span 0.02 eV, or 8% of r²SCAN+rVV10's value.", "zero_point_term_to_add_eV": {"r²SCAN+rVV10": -0.01}}, {"quantity": "largest rise", "definition": "Each method's own largest rise from one state to a later one, between the reactants and the products, among the states that it calculated. In r²SCAN+rVV10 it's from the path's start to the products apart.", "eV": {"r²SCAN+rVV10": 3.55, "HSE06-D3(BJ)": 3.64, "rev-vdW-DF2": 3.14, "RPBE": 2.4, "ωB97M-V": 3.49}, "agreement": "The slab's 4 methods with dispersion span 0.50 eV, or 14% of r²SCAN+rVV10's value.", "zero_point_term_to_add_eV": {"r²SCAN+rVV10": -0.04}}, {"quantity": "adsorption energy", "definition": "The energy of the path's start less that of the reactants apart. It's negative where the gas binds, before it reacts. Only places near the reacting sites were searched.", "eV": {"r²SCAN+rVV10": -0.36, "HSE06-D3(BJ)": -0.51, "rev-vdW-DF2": -0.31, "RPBE": 0.2, "ωB97M-V": -0.39}, "agreement": "The slab's 4 methods with dispersion agree on the sign, and span 0.20 eV, or 56% of r²SCAN+rVV10's value. RPBE, without dispersion, has the opposite sign to r²SCAN+rVV10.", "zero_point_term_to_add_eV": {"r²SCAN+rVV10": 0.01}}, {"quantity": "reaction energy", "definition": "The energy of the products apart less that of the reactants apart. It's negative where the step releases energy. The surface after was relaxed from this path's end, and may not be in its lowest form.", "eV": {"r²SCAN+rVV10": 3.19, "HSE06-D3(BJ)": 3.13, "rev-vdW-DF2": 2.83, "RPBE": 2.26, "ωB97M-V": 3.1}, "agreement": "The slab's 4 methods with dispersion agree on the sign, and span 0.36 eV, or 11% of r²SCAN+rVV10's value. RPBE, without dispersion, has the same sign as r²SCAN+rVV10.", "zero_point_term_to_add_eV": {"r²SCAN+rVV10": -0.03}}, {"quantity": "reaction energy before anything leaves", "definition": "The energy of the path's end less that of the reactants apart.", "eV": {"r²SCAN+rVV10": 2.17, "HSE06-D3(BJ)": 2.1, "rev-vdW-DF2": 2.0, "RPBE": 2.21, "ωB97M-V": 2.09}, "agreement": "The slab's 4 methods with dispersion agree on the sign, and span 0.17 eV, or 8% of r²SCAN+rVV10's value. RPBE, without dispersion, has the same sign as r²SCAN+rVV10.", "zero_point_term_to_add_eV": {"r²SCAN+rVV10": 0.0}}, {"quantity": "desorption energy of what leaves", "definition": "The energy of the products apart less that of the path's end. It includes the surface's relaxation afterwards, and no barrier to it was searched for.", "eV": {"r²SCAN+rVV10": 1.02, "HSE06-D3(BJ)": 1.03, "rev-vdW-DF2": 0.83, "RPBE": 0.05, "ωB97M-V": 1.01}, "agreement": "The slab's 4 methods with dispersion agree on the sign, and span 0.20 eV, or 20% of r²SCAN+rVV10's value. RPBE, without dispersion, has the same sign as r²SCAN+rVV10.", "zero_point_term_to_add_eV": {"r²SCAN+rVV10": -0.03}}, {"quantity": "reaction energy once the surface has settled", "definition": "The same equation's energy, with the surface after in the lowest form that a separate search found for the ligand on that atom. It was relaxed by DFT, at a cutoff of 570 eV throughout, and no path to it was calculated. This record's doubts don't cover that form.", "eV": {"r²SCAN+rVV10": 1.47, "rev-vdW-DF2": 1.43, "RPBE": 1.6, "HSE06-D3(BJ)": 1.38, "ωB97M-V": 1.42}, "agreement": "The slab's 4 methods with dispersion agree on the sign, and span 0.09 eV, or 6% of r²SCAN+rVV10's value. RPBE, without dispersion, has the same sign as r²SCAN+rVV10."}], "rate_constants": {"about": "log₁₀ of rates in s⁻¹ over one saddle at one site, by harmonic transition-state theory. Each takes its method's energies, and r²SCAN+rVV10's quantum vibrations of the atoms that the zero-point terms cover, with those under 50 cm⁻¹ raised to that. The spread is that of the methods with dispersion. It isn't the whole error, since tunnelling, other paths, anharmonic motion and the other atoms' entropy are left out. None is given where a barrier is too low for the theory, or from a molecule that the method binds by under 3kT. They haven't been checked against measurements, and aren't rates of growth or etching.", "tables": [{"of": "From the gas over saddle 1. It's for a free site and an ideal gas at 1 Torr, and holds while adsorbed molecules mostly desorb again. None is given where they would mostly fill the site. The products lie above this saddle, so the whole step can be far slower.", "rates": [{"celsius": 150, "log10_per_second": {"r²SCAN+rVV10": -26.9, "HSE06-D3(BJ)": -26.4, "rev-vdW-DF2": -24.8, "RPBE": -27.7, "ωB97M-V": -26.6}, "spread_in_decades": 2.1}, {"celsius": 250, "log10_per_second": {"r²SCAN+rVV10": -21.4, "HSE06-D3(BJ)": -21.0, "rev-vdW-DF2": -19.7, "RPBE": -22.0, "ωB97M-V": -21.1}, "spread_in_decades": 1.7}, {"celsius": 350, "log10_per_second": {"r²SCAN+rVV10": -17.6, "HSE06-D3(BJ)": -17.3, "rev-vdW-DF2": -16.2, "RPBE": -18.2, "ωB97M-V": -17.4}, "spread_in_decades": 1.4}]}, {"of": "From the path's start over saddle 1. The molecule can desorb instead, so this doesn't rank gases by how readily they react. The products lie above this saddle, so the whole step can be far slower.", "rates": [{"celsius": 150, "log10_per_second": {"r²SCAN+rVV10": -19.2, "HSE06-D3(BJ)": -20.5, "rev-vdW-DF2": -16.4, "RPBE": null, "ωB97M-V": -19.2}, "spread_in_decades": 4.1}, {"celsius": 250, "log10_per_second": {"r²SCAN+rVV10": -13.0, "HSE06-D3(BJ)": -14.1, "rev-vdW-DF2": -10.8, "RPBE": null, "ωB97M-V": -13.0}, "spread_in_decades": 3.3}, {"celsius": 350, "log10_per_second": {"r²SCAN+rVV10": -8.9, "HSE06-D3(BJ)": -9.8, "rev-vdW-DF2": -7.0, "RPBE": null, "ωB97M-V": -8.9}, "spread_in_decades": 2.8}]}, {"of": "Backwards from intermediate 2 over saddle 1. The molecule can desorb instead, so this doesn't rank gases by how readily they react.", "rates": [{"celsius": 150, "log10_per_second": {"r²SCAN+rVV10": 9.9, "HSE06-D3(BJ)": 10.1, "rev-vdW-DF2": 9.9, "RPBE": 8.0, "ωB97M-V": 9.8}, "spread_in_decades": 0.3}, {"celsius": 250, "log10_per_second": {"r²SCAN+rVV10": 10.4, "HSE06-D3(BJ)": 10.6, "rev-vdW-DF2": 10.4, "RPBE": 8.9, "ωB97M-V": 10.4}, "spread_in_decades": 0.2}, {"celsius": 350, "log10_per_second": {"r²SCAN+rVV10": 10.8, "HSE06-D3(BJ)": 10.9, "rev-vdW-DF2": 10.8, "RPBE": 9.5, "ωB97M-V": 10.8}, "spread_in_decades": 0.1}]}]}, "notes": ["Where two minima follow each other on the path, the saddle between them wasn't located. They can differ in conformation or in bonding."], "states": {"about": "All of these are r²SCAN+rVV10's, unless a key names another method. An atom's number is its place in the cell, and a bonded neighbour is any atom within about 1.3 times the sum of the covalent radii, which at a saddle can be a mere contact. Energies count from the surface before the step, with any arriving gas far away. An imaginary wavenumber is from DFT's curvature along a direction that the optimiser's model gave, so its size is a lower limit. A slab's gap and edges are those of the whole thin slab at its k-points, surface states and underside included, so they aren't the material's own. Where a molecule has no bound empty level, its LUMO is a state of its box. The dipole is the whole cell's, and is positive where its positive end is on top.", "in_order": [{"state": "the surface before the step", "is": "a minimum", "lengths_Å": {"F113–Al104": 1.76}, "bonded_neighbours_Å": {"Al104": "F113 1.76, F116 1.76, F120 1.76, O79 1.92, O74 1.92, O73 1.92", "F113": "Al104 1.76, Al95 1.85"}, "bader_charges_e": {"Al104": 2.62, "F113": -0.89}, "gap_eV": {"r²SCAN+rVV10": 7.71, "HSE06-D3(BJ)": 8.7}, "band_edges_from_the_vacuum_eV": {"r²SCAN+rVV10": {"highest_filled": -9.32, "lowest_empty": -1.61}, "HSE06-D3(BJ)": {"highest_filled": -10.19, "lowest_empty": -1.5}}, "dipole_e_Å": -0.04}, {"state": "the arriving gas", "is": "a molecule of SnCl₄", "lengths_Å": {"Sn127–Cl131": 2.3}, "bonded_neighbours_Å": {"Sn127": "Cl128 2.29, Cl129 2.29, Cl130 2.30, Cl131 2.30", "Cl131": "Sn127 2.30"}, "bader_charges_e": {"Sn127": 2.08, "Cl131": -0.52}, "homo_lumo_gap_eV": {"r²SCAN+rVV10": 4.75, "HSE06-D3(BJ)": 5.72}}, {"state": "the path's start", "is": "a minimum", "energy_eV": -0.36, "lengths_Å": {"Cl131–Al104": 4.18, "Sn127–F113": 5.44, "Sn127–Cl131": 2.3, "F113–Al104": 1.76}, "bonded_neighbours_Å": {"Al104": "F116 1.76, F113 1.76, F120 1.76, O74 1.92, O73 1.92, O79 1.92", "F113": "Al104 1.76, Al95 1.85", "Sn127": "Cl131 2.30, Cl129 2.30, Cl130 2.30, Cl128 2.30", "Cl131": "Sn127 2.30"}, "bader_charges_e": {"Al104": 2.62, "F113": -0.89, "Sn127": 2.08, "Cl131": -0.51, "sum over the atoms from the gas": 0.03}, "gap_eV": {"r²SCAN+rVV10": 4.71, "HSE06-D3(BJ)": 5.7}, "dipole_e_Å": -0.07}, {"state": "intermediate 1", "is": "a minimum", "energy_eV": -0.34, "lengths_Å": {"Cl131–Al104": 3.82, "Sn127–F113": 3.72, "Sn127–Cl131": 2.3, "F113–Al104": 1.76}}, {"state": "saddle 1", "is": "a saddle", "energy_eV": 2.33, "lengths_Å": {"Cl131–Al104": 2.2, "Sn127–F113": 2.22, "Sn127–Cl131": 2.57, "F113–Al104": 1.74}, "angles_deg": {"Sn127–Cl131–Al104": 87, "F113–Al104–Cl131": 90, "Cl131–Sn127–F113": 71, "Al104–F113–Sn127": 112}, "imaginary_wavenumber_per_cm": 62, "bonded_neighbours_Å": {"Al104": "F116 1.66, F120 1.67, F113 1.74, F114 2.35, Cl131 2.20", "F113": "Al104 1.74, Sn127 2.22", "Sn127": "F113 2.22, Cl130 2.28, Cl128 2.28, Cl129 2.31, Cl131 2.57", "Cl131": "Al104 2.20, Sn127 2.57"}, "bader_charges_e": {"Al104": 2.61, "F113": -0.85, "Sn127": 2.15, "Cl131": -0.67}, "gap_eV": {"r²SCAN+rVV10": 2.82, "HSE06-D3(BJ)": 4.0}, "dipole_e_Å": 0.94, "other_bonds_since_the_reactants": "Al104–F114 formed, and O73–Al104, O74–Al104, O79–Al104 and Al95–F113 parted"}, {"state": "intermediate 2", "is": "a minimum", "energy_eV": 2.1, "lengths_Å": {"Cl131–Al104": 2.35, "Sn127–F113": 2.28, "Sn127–Cl131": 2.45, "F113–Al104": 1.72}, "bonded_neighbours_Å": {"Al104": "F116 1.69, F113 1.72, F120 1.74, F114 1.83, Cl131 2.35", "F113": "Al104 1.72, Sn127 2.28", "Sn127": "F113 2.28, Cl128 2.29, Cl130 2.29, Cl129 2.31, Cl131 2.45", "Cl131": "Al104 2.35, Sn127 2.45"}, "bader_charges_e": {"Al104": 2.62, "F113": -0.85, "Sn127": 2.15, "Cl131": -0.62}, "gap_eV": {"r²SCAN+rVV10": 3.41, "HSE06-D3(BJ)": 4.61}, "dipole_e_Å": 0.63, "other_bonds_since_the_reactants": "Al104–F114 formed, and O73–Al104, O74–Al104, O79–Al104, Al92–F114 and Al95–F113 parted"}, {"state": "saddle 2", "is": "a saddle", "energy_eV": 2.22, "lengths_Å": {"Cl131–Al104": 2.21, "Sn127–F113": 2.1, "Sn127–Cl131": 2.67, "F113–Al104": 1.8}, "angles_deg": {"Sn127–Cl131–Al104": 85, "F113–Al104–Cl131": 85, "Cl131–Sn127–F113": 68, "Al104–F113–Sn127": 116}, "imaginary_wavenumber_per_cm": 16, "bonded_neighbours_Å": {"Al104": "F116 1.69, F120 1.72, F113 1.80, F114 1.87, Cl131 2.21", "F113": "Al104 1.80, Sn127 2.10", "Sn127": "F113 2.10, Cl130 2.29, Cl128 2.30, Cl129 2.30, Cl131 2.67", "Cl131": "Al104 2.21, Sn127 2.67"}, "bader_charges_e": {"Al104": 2.62, "F113": -0.82, "Sn127": 2.18, "Cl131": -0.7}, "gap_eV": {"r²SCAN+rVV10": 3.09, "HSE06-D3(BJ)": 4.29}, "dipole_e_Å": 0.77, "other_bonds_since_the_reactants": "Al104–F114 formed, and O73–Al104, O74–Al104, O79–Al104 and Al95–F113 parted"}, {"state": "the path's end", "is": "a minimum", "energy_eV": 2.17, "lengths_Å": {"Cl131–Al104": 2.13, "Sn127–F113": 2.02, "Sn127–Cl131": 3.11, "F113–Al104": 1.87}, "bonded_neighbours_Å": {"Al104": "F116 1.70, F120 1.71, F113 1.87, F114 1.92, Cl131 2.13", "F113": "Al104 1.87, Sn127 2.02", "Sn127": "F113 2.02, Cl129 2.27, Cl130 2.28, Cl128 2.28", "Cl131": "Al104 2.13"}, "bader_charges_e": {"Al104": 2.61, "F113": -0.8, "Sn127": 2.2, "Cl131": -0.78}, "gap_eV": {"r²SCAN+rVV10": 2.97, "HSE06-D3(BJ)": 4.18}, "dipole_e_Å": 0.96, "other_bonds_since_the_reactants": "Al104–F114 formed, and O73–Al104, O74–Al104, O79–Al104 and Al95–F113 parted"}, {"state": "the surface after the step", "is": "a minimum", "lengths_Å": {"Cl131–Al104": 2.05}, "bonded_neighbours_Å": {"Al104": "F116 1.69, F120 1.71, F114 1.78, Cl131 2.05", "Cl131": "Al104 2.05"}, "bader_charges_e": {"Al104": 2.59, "Cl131": -0.8}, "gap_eV": {"r²SCAN+rVV10": 6.49, "HSE06-D3(BJ)": 7.53}, "band_edges_from_the_vacuum_eV": {"r²SCAN+rVV10": {"highest_filled": -8.24, "lowest_empty": -1.74}, "HSE06-D3(BJ)": {"highest_filled": -9.15, "lowest_empty": -1.62}}, "dipole_e_Å": 0.34, "other_bonds_since_the_reactants": "Al104–F114 formed, and O73–Al104, O74–Al104, O79–Al104 and Al92–F114 parted"}, {"state": "the leaving gas", "is": "a molecule of SnCl₃F", "lengths_Å": {"Sn127–F113": 1.9}, "bonded_neighbours_Å": {"F113": "Sn127 1.90", "Sn127": "F113 1.90, Cl129 2.29, Cl130 2.29, Cl128 2.29"}, "bader_charges_e": {"F113": -0.69, "Sn127": 2.24}, "homo_lumo_gap_eV": {"r²SCAN+rVV10": 4.89, "HSE06-D3(BJ)": 5.87}}]}, "structures": {"about": "Positions in Å of the reacting groups and the atoms that hold them, with the vacuum along +z. The minima and saddles are r²SCAN+rVV10's. The slab is periodic in its plane, so two bonded atoms may be printed a cell apart.", "the path's start": "O73 1.11 0.96 10.24; O74 0.28 -1.44 10.24; O79 -1.39 0.48 10.24; Al95 2.69 0.52 11.16; Al104 0.00 0.00 11.48; F113 1.51 -0.31 12.31; F114 -2.98 1.25 12.31; F116 -1.03 -1.16 12.30; F120 -0.49 1.47 12.31; Sn127 -1.71 2.09 15.97; Cl128 0.23 3.05 15.21; Cl129 -1.70 2.09 18.27; Cl130 -3.52 3.30 15.23; Cl131 -1.86 -0.08 15.22", "saddle 1": "O73 1.17 1.00 10.21; O74 0.29 -1.51 10.23; O79 -1.46 0.51 10.21; Al95 2.68 0.57 10.97; Al104 -0.82 0.22 13.09; F113 0.77 -0.21 13.65; F114 -2.84 1.16 12.35; F116 -1.31 -1.21 12.39; F120 -0.43 1.66 12.33; Sn127 0.93 -0.17 15.86; Cl128 1.63 -2.32 15.59; Cl129 0.26 -0.07 18.07; Cl130 2.28 1.63 15.56; Cl131 -1.49 0.41 15.18", "saddle 2": "O73 1.16 1.00 10.21; O74 0.29 -1.51 10.22; O79 -1.48 0.51 10.19; Al95 2.67 0.57 10.97; Al104 -1.46 0.27 13.27; F113 -0.06 0.00 14.36; F114 -2.93 1.08 12.43; F116 -1.25 -1.16 12.39; F120 -0.59 1.49 12.42; Sn127 -0.42 -1.22 16.03; Cl128 1.63 -2.14 15.58; Cl129 -1.68 -3.07 16.53; Cl130 -0.26 0.33 17.70; Cl131 -2.68 -0.19 15.05", "the path's end": "O73 1.16 1.00 10.21; O74 0.29 -1.51 10.22; O79 -1.47 0.51 10.18; Al95 2.67 0.57 10.97; Al104 -1.39 0.28 13.27; F113 0.23 -0.16 14.09; F114 -2.90 1.08 12.40; F116 -1.30 -1.16 12.38; F120 -0.55 1.50 12.41; Sn127 0.30 -1.38 15.70; Cl128 2.45 -2.03 15.34; Cl129 -1.10 -3.15 15.45; Cl130 0.23 -0.13 17.61; Cl131 -2.34 0.16 15.17"}, "notes_on_the_results": {"doubts": ["Another proposed path, which might be lower, came to nothing in DFT. A fragment took another site first.", "By the surface after the step, Al104 has lost 3 further bonds and risen 1.8 Å. So this path also pulls that atom from its site, and says little about the step at a more open one.", "This path leaves the surface 1.72 eV above its lowest form, so its reaction energy, and any rise to its products, overstate what the exchange has to cost."]}, "run_times": ["search for a molecule's low forms with the learned potential OrbMol-v2, 2 runs (5 atoms): 13 to 14 s each on 8 vCPUs (AMD EPYC).", "search for the step's paths with the learned potential PET-MAD and D3(BJ) (131 atoms): 4,577 s on 16 vCPUs (Intel Xeon).", "r²SCAN+rVV10 relaxation, with the learned potential PET-MAD choosing the steps, 7 runs (126 to 131 atoms): 31 to 280 s each on 16 vCPUs (AMD EPYC, Intel Xeon).", "r²SCAN+rVV10 single point, with a search for lower electronic states, 13 runs (126 to 131 atoms): 44 to 130 s each on 16 vCPUs (AMD EPYC, AMD EPYC 9755, Intel Xeon, Intel Xeon 6975P-C).", "r²SCAN+rVV10 relaxation of a molecule in the DFT code, with the learned potential PET-MAD choosing the steps, 3 runs (5 atoms): 15 to 63 s each on 8 vCPUs (AMD EPYC, Intel Xeon).", "r²SCAN+rVV10 single point of a molecule in the DFT code, with a search for lower electronic states, 5 runs (5 atoms): 20 to 79 s each on 8 vCPUs (AMD EPYC, Intel Xeon).", "r²SCAN+rVV10 search for saddles and their ends in the DFT code, with the learned potential PET-MAD choosing the steps (131 atoms): 5,880 s on 16 vCPUs (AMD EPYC).", "rev-vdW-DF2 single point of a molecule in the DFT code, with a search for lower electronic states, 4 runs (5 atoms): 17 to 74 s each on 8 vCPUs (AMD EPYC, Intel Xeon).", "RPBE single point of a molecule in the DFT code, with a search for lower electronic states, 4 runs (5 atoms): 9 to 34 s each on 8 vCPUs (AMD EPYC, Intel Xeon).", "HSE06-D3(BJ) single point of a molecule in the DFT code, with a search for lower electronic states, 2 runs (5 atoms): 20 to 80 s each on 8 vCPUs (AMD EPYC, Intel Xeon).", "ωB97M-V single point of a molecule in the DFT code, with a search for lower electronic states, 2 runs (5 atoms): 51 to 184 s each on 8 vCPUs (AMD EPYC, Intel Xeon).", "rev-vdW-DF2 single point, with a search for lower electronic states, 3 runs (126 to 131 atoms): 33 to 137 s each on 16 vCPUs (AMD EPYC, Intel Xeon).", "RPBE single point, with a search for lower electronic states, 3 runs (126 to 131 atoms): 21 to 64 s each on 16 vCPUs (AMD EPYC, Intel Xeon).", "HSE06-D3(BJ) single point, with a search for lower electronic states, 2 runs (126 atoms): 12 to 15 s each on one H200.", "ωB97M-V single point, with a search for lower electronic states, 2 runs (126 atoms): 25 to 28 s each on one H200.", "rev-vdW-DF2 single points on 5 structures in the DFT code, with a search for lower electronic states (131 atoms): 212 s on 16 vCPUs (AMD EPYC).", "RPBE single points on 5 structures in the DFT code, with a search for lower electronic states (131 atoms): 168 s on 16 vCPUs (AMD EPYC).", "HSE06-D3(BJ) single points on 5 structures in the DFT code, with a search for lower electronic states (131 atoms): 94 s on one H100.", "ωB97M-V single points on 5 structures in the DFT code, with a search for lower electronic states (131 atoms): 120 s on one H100.", "r²SCAN+rVV10 force constants by finite differences in the DFT code, 7 runs (126 to 131 atoms): 340 to 2,633 s each on 16 vCPUs (AMD EPYC, AMD EPYC 9755, Intel Xeon).", "r²SCAN+rVV10 force constants by finite differences in the DFT code, 2 runs (5 atoms): 98 to 332 s each on 8 vCPUs (AMD EPYC, Intel Xeon).", "HSE06-D3(BJ) single point, with a search for lower electronic states (131 atoms): 13 s on one H100.", "ωB97M-V single point, with a search for lower electronic states (131 atoms): 23 s on one H100.", "search for bound states with the learned potential PET-MAD and D3(BJ) (131 atoms): 303 s on 16 vCPUs (AMD EPYC).", "search for low forms with the learned potential PET-MAD and D3(BJ) (126 atoms): 1,350 s on 16 vCPUs (AMD EPYC).", "r²SCAN+rVV10 relaxation of a molecule in the DFT code, with the learned potential OrbMol-v2 choosing the steps, 2 runs (5 atoms): 16 to 20 s each on 16 vCPUs (AMD EPYC).", "HSE06-D3(BJ) single point of a molecule in the DFT code, with a search for lower electronic states, 2 runs (5 atoms): 8 to 11 s each on one H200.", "ωB97M-V single point of a molecule in the DFT code, with a search for lower electronic states, 2 runs (5 atoms): 11 to 16 s each on one H200."]}